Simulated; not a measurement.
{"formula": "C17H13NO", "space_group": "P-1", "property": "Bader charges", "method": {"name": "r²SCAN+rVV10, with Bader's analysis of the density", "program": "our DFT code", "known_error": "In our tests on over 100 crystals, our DFT code's and VASP's mean charges of an element differed by 0.01 e in the median, and by about 0.3 e at most, in perchlorates, where our DFT code's match a calculation with all the electrons."}, "notes": ["Sites are numbered by element in the order of the structure's list, and are given only where an element's atoms differ by 0.05 e or more.", "A Bader charge is not an oxidation state: in a salt it's usually smaller, and in an alloy it also counts how the atoms share the space.", "Our own script averages the atoms' charges, and gives any maximum of the density on a bond between two like atoms of a non-metal or metalloid to those atoms.", "The remaining notes are on the crystal's structure and ground state.", "In a crystal of molecules, the gap in r²SCAN+rVV10 was typically 35 to 45% narrower than by G₀W₀ in our tests."], "structure": {"cell": {"a": 6.096, "b": 10.19, "c": 10.362, "alpha": 80.31, "beta": 71.67, "gamma": 75.72}, "sites": [["C", "2i", -0.0174, 0.0392, 0.1624], ["C", "2i", 0.08, 0.1893, 0.814], ["C", "2i", 0.0867, 0.6816, 0.5434], ["C", "2i", 0.1237, 0.8082, 0.4768], ["C", "2i", 0.1693, 0.0504, 0.8093], ["C", "2i", 0.1634, 0.7597, 0.1561], ["C", "2i", 0.225, 0.9887, 0.1299], ["C", "2i", 0.2352, 0.3968, 0.1033], ["C", "2i", 0.2218, 0.6107, 0.6286], ["C", "2i", 0.2565, 0.6121, 0.1629], ["C", "2i", 0.3161, 0.8497, 0.128], ["C", "2i", 0.3019, 0.8613, 0.4927], ["C", "2i", 0.3888, 0.3317, 0.1843], ["C", "2i", 0.4072, 0.5484, 0.2394], ["C", "2i", 0.3948, 0.6659, 0.6498], ["C", "2i", 0.4366, 0.7909, 0.578], ["C", "2i", 0.4686, 0.4047, 0.2547], ["H", "2i", 0.0485, 0.3619, 0.4708], ["H", "2i", 0.0841, 0.852, 0.8371], ["H", "2i", 0.0178, 0.8641, 0.4108], ["H", "2i", 0.0583, 0.5859, 0.0417], ["H", "2i", 0.199, 0.2588, 0.7921], ["H", "2i", 0.1884, 0.5135, 0.6821], ["H", "2i", 0.3588, 0.0126, 0.7841], ["H", "2i", 0.3424, 0.0595, 0.1033], ["H", "2i", 0.3353, 0.9581, 0.4381], ["H", "2i", 0.4349, 0.2217, 0.1915], ["H", "2i", 0.4228, 0.1682, 0.4111], ["H", "2i", 0.4587, 0.6088, 0.2968], ["H", "2i", 0.5053, 0.8097, 0.1013], ["O", "2i", 0.1507, 0.3361, 0.0408], ["N", "2i", 0.1755, 0.5371, 0.0982]], "relaxed_in": "r²SCAN+rVV10", "starting_structure": "a measured one from the Crystallography Open Database"}, "values": {"mean_charges_e": {"C": 0.08, "H": 0.09, "O": -1.26, "N": -1.36}, "charges_of_unlike_sites_e": {"C1": -0.02, "C2": -0.03, "C3": -0.03, "C4": -0.04, "C5": -0.03, "C6": -0.01, "C7": -0.04, "C8": 1.37, "C9": -0.03, "C10": 0.47, "C11": -0.05, "C12": -0.03, "C13": -0.03, "C14": 0.01, "C15": -0.01, "C16": -0.04, "C17": -0.01, "H1": 0.05, "H2": 0.08, "H3": 0.07, "H4": 0.54, "H5": 0.05, "H6": 0.05, "H7": 0.03, "H8": 0.05, "H9": 0.04, "H10": 0.05, "H11": 0.04, "H12": 0.07, "H13": 0.08}, "mean_basin_volumes_Å3": {"C": 10.7, "H": 6.2, "O": 17.3, "N": 13.3}}, "ground_state": {"method": "r²SCAN+rVV10", "program": "our DFT code", "energy_above_hull_meV_per_atom": 162, "magnetic_order": "none"}, "notes_on_the_results": {"notes": ["The remaining notes are on the crystal's structure and ground state.", "Its volume ends 8% smaller than in the measured structure from which it began. The calculation leaves out thermal and zero-point expansion."]}, "run_times": {"this_property": ["Our DFT code, r²SCAN+rVV10 single point with Bader charges (64 atoms, 72 k-points): 30 s on 16 vCPUs (Intel Xeon)."]}}